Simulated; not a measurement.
{"formula": "Ba6P2SBr2", "space_group": "C2/m", "property": "electric field gradients and quadrupole couplings", "method": {"name": "r²SCAN+rVV10", "program": "dft", "known_error": "In our tests on 74 crystals, none a known magnet or with a U, 83 quadrupole couplings lay typically 10% from the measured ones, but small ones can be far off, and in four salts with nearly degenerate d orbitals Fe's Mössbauer splittings were mostly 1.6 to 3 times too large."}, "notes": ["The gradients are for atoms at rest. Vzz is the tensor's principal value of largest size. A coupling is the size of eQVzz/h, for the isotope's tabulated quadrupole moment Q (Stone, IAEA, INDC(NDS)-0833, 2021). A site's number counts its element's sites in the structure's order.", "The gradients are those of the magnetic state, whose order, uneven filling of the orbitals or slight distortion can give a site a gradient or an asymmetry that the structure's symmetry forbids. Where it makes a site's atoms differ, the largest is given. An NQR line leaves out the hyperfine field of that order, which would split it."], "caution": "Some of these results are doubtful; see the notes after them.", "structure": {"cell": {"a": 8.032, "b": 13.852, "c": 8.096, "beta": 109.35}, "sites": [["Ba", "4i", 0.2632, 0, 0.7787], ["Ba", "8j", 0.2426, 0.167, 0.2222], ["P", "4g", 0, 0.3319, 0], ["S", "2a", 0, 0, 0], ["Br", "4h", 0, 0.1665, 0.5]], "relaxed_in": "r²SCAN+rVV10", "starting_structure": "a calculated one from the Alexandria database"}, "values": {"sites": {"Ba1": {"Vzz_1e21_V_per_m2": 6.05, "asymmetry": 0.62, "isotope": "137Ba", "quadrupole_coupling_size_MHz": 34.5, "highest_NQR_line_MHz": 18.3}, "Ba2": {"Vzz_1e21_V_per_m2": -3.83, "asymmetry": 0.56, "isotope": "137Ba", "quadrupole_coupling_size_MHz": 21.8, "highest_NQR_line_MHz": 11.5}, "P": {"Vzz_1e21_V_per_m2": 1.0, "asymmetry": 0.26}, "S": {"Vzz_1e21_V_per_m2": 1.04, "asymmetry": 0.52, "isotope": "33S", "quadrupole_coupling_size_MHz": 1.75, "highest_NQR_line_MHz": 0.913}, "Br": {"Vzz_1e21_V_per_m2": -1.26, "asymmetry": 0.43, "Vzz_axis": "at 48° to its shortest bond (to Ba)", "isotope": "79Br", "quadrupole_coupling_size_MHz": 9.41, "highest_NQR_line_MHz": 4.85}}}, "ground_state": {"method": "r²SCAN+rVV10", "program": "dft", "energy_above_hull_meV_per_atom": 26, "magnetic_order": "ferromagnetic"}, "notes_on_the_results": {"notes": ["By Löwdin's projections, Br's p orbital along the axis of Vzz holds 1.79 electrons, and the two across it 1.80 each on average. These counts move charge from anions to cations, so they compare only between sites with like neighbours, and to about 0.03 electron. In our tests an imbalance of under 0.2 electron followed the gradient poorly.", "At Ba1, Ba2, P and S, a coarser mesh of k-points may change the gradient by up to a quarter, or by 0.04 × 10²¹ V/m² where it is small.", "The remaining notes are on the crystal's structure and ground state.", "DFT often gives a metal weak moments that the real one lacks, so this one's may not be real.", "The ground state's Fermi level lies about 0.4 eV above a gap of about 0.4 eV, with 1 electron between them for every 11 atoms."]}, "run_times": {"this_property": ["r²SCAN+rVV10 single point with electric field gradients, 2 runs (11 atoms, spin-polarised): 52 s (6×6×6 k-mesh) and 3.3 min (8×8×8 k-mesh) on 16 vCPUs (Intel Xeon).", "r²SCAN+rVV10 single point (11 atoms, 6×6×6 k-mesh, spin-polarised): 1.9 min on 16 vCPUs (Intel Xeon).", "Together these used 96 vCPU-minutes."]}}